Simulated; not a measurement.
{"formula": "SrTi11O20", "space_group": "P-1", "property": "effective masses", "method": {"name": "r²SCAN+U without spin–orbit coupling or phonons, as the bare bands' conductivity masses, averaged over each edge's carriers at 300 K", "program": "The DFT code and BoltzTraP2 26.3.1"}, "notes": ["A carrier's mass is the harmonic mean over directions.", "The distance to the next band is the least at one k-point, among the states within 0.1 eV of the edge.", "The moments are held in their order, which a real crystal may have lost at 300 K. Another order, even of nearly the same energy, can halve or double a heavy mass.", "Values are capped at 50 mₑ. A heavier mass is only rough, and the interpolation's noise can make it far too light.", "The calculated cell is nearly 4 copies of a smaller one. That folds the bands, so the next band can be the same one, brought from another wavevector.", "These masses can depend strongly on the U, and with the same U two codes differed by a quarter in one of our tests. Real carriers in such a crystal may hop as small polarons, which are left out.", "The remaining notes are on the crystal's structure and ground state.", "r²SCAN+U can choose the wrong magnetic order, or give one to a crystal that really has none.", "A U can give moments to a compound with one d electron that really has none, as it does the metal SrVO₃, and VO₂, whose ions really pair."], "caution": "Some of these results are doubtful; see the notes after them.", "values": {"electron_mass_mₑ": 12, "electron_masses_by_direction_mₑ": {"along b": 5.0, "normal to the ab plane": 34, "at 3° from the normal to the bc plane": "over 50"}, "electron_density_of_states_mass_mₑ": 7.2, "effective_density_of_conduction_states_at_300_K_per_cm3": 4.8e+20, "distance_to_the_next_conduction_band_of_its_spin_eV": 0.01, "hole_mass_mₑ": "over 50", "hole_masses_by_direction_mₑ": {"at 10° from b": "over 50", "at 11° from c": "over 50", "at 6° from the normal to the bc plane": "over 50"}, "hole_density_of_states_mass_mₑ": 12, "effective_density_of_valence_states_at_300_K_per_cm3": 9.9e+20, "distance_to_the_next_valence_band_of_its_spin_eV": 0.08}, "structure": {"cell": {"a": 7.186, "b": 7.738, "c": 13.26, "alpha": 90.49, "beta": 92.9, "gamma": 103.87}, "sites": [["Sr", "2i", 0.0408, 0.1805, 0.2353], ["Ti", "2i", 0.1361, 0.3588, 0.7145], ["Ti", "2i", 0.1756, 0.5712, 0.072], ["Ti", "2i", 0.1766, 0.4224, 0.4863], ["Ti", "2i", 0.1912, 0.0616, 0.5688], ["Ti", "2i", 0.1843, 0.2841, 0.9184], ["Ti", "2i", 0.1857, 0.9248, 1.0007], ["Ti", "2i", 0.2013, 0.8073, 0.4206], ["Ti", "2i", 0.4623, 0.5682, 0.2911], ["Ti", "2i", 0.4832, 0.775, 0.6311], ["Ti", "2i", 0.4899, 0.0645, 0.7943], ["Ti", "2i", 0.4876, 0.7037, 0.8745], ["O", "2i", 0.0047, 0.8359, 0.5265], ["O", "2i", 0.0034, 0.321, 0.0279], ["O", "2i", 0.0044, 0.3971, 0.8267], ["O", "2i", 0.0042, 0.1202, 0.6699], ["O", "2i", 0.0022, 0.5527, 0.3976], ["O", "2i", 0.0257, 0.0445, 0.905], ["O", "2i", 0.3239, 0.6748, 0.5154], ["O", "2i", 0.3161, 0.9542, 0.6683], ["O", "2i", 0.3308, 0.8811, 0.8735], ["O", "2i", 0.3172, 0.3222, 0.6004], ["O", "2i", 0.3255, 0.5341, 0.9532], ["O", "2i", 0.3181, 0.3853, 0.3703], ["O", "2i", 0.3348, 0.1829, 0.027], ["O", "2i", 0.3383, 0.4519, 0.1697], ["O", "2i", 0.3407, 0.8256, 0.0994], ["O", "2i", 0.3343, 0.0523, 0.4517], ["O", "2i", 0.3374, 0.2569, 0.7969], ["O", "2i", 0.3457, 0.5832, 0.7348], ["O", "2i", 0.3588, 0.7643, 0.3044], ["O", "2i", 0.382, 0.1202, 0.2344]], "relaxed_in": "r²SCAN+U (U = 1.4 eV on Ti)", "starting_structure": "a calculated one from the Materials Project"}, "ground_state": {"method": "r²SCAN+U", "program": "dft", "energy_above_hull_meV_per_atom": 4, "magnetic_order": "antiferromagnetic"}, "notes_on_the_results": {"notes": ["Electrons: 4.95 mₑ along b, 33.7 normal to the ab plane and 100 at 3° from the normal to the bc plane, with a harmonic mean of 12.4. Their density-of-states mass, with all bands and valleys, is 7.19 mₑ. At the edge's own wavevector, the next band of its spin lies 0.04 eV higher. Among the states within 0.1 eV of the edge, that vertical distance falls to about 0.01 eV.", "Holes: 91 mₑ at 10° from b, 340 at 11° from c and 1200 at 6° from the normal to the bc plane, with a harmonic mean of 200. Their density-of-states mass, with all bands and valleys, is 11.6 mₑ. At the edge's own wavevector, the next band of its spin lies 0.08 eV lower. Among the states within 0.1 eV of the edge, that vertical distance is no smaller.", "The gap of these bands, 0.58 eV, is well under HSE06's, 1.20, but HSE06 can overstate the gaps of such compounds, so either may be the nearer.", "The real crystal may be a metal, without these band edges."], "on_the_method": {"known_error": "We have no test on magnets or on bands as narrow as its electrons' and holes', whose masses depend strongly on the functional and the U, and whose real carriers often hop as small polarons."}}, "run_times": {"this_property": ["r²SCAN+U single point with band energies, 7 runs (128 atoms, 36 k-points, spin-polarised): from 4.7 min (bands at 2 k-points) to 19 min (bands at 160 k-points) on 16 vCPUs, summing to 96 min.", "BoltzTraP2, band interpolation and Boltzmann transport (128 atoms, 60 bands, 101 irreducible k-points): 5 s on 4 vCPUs (AMD EPYC).", "Together these used 26 vCPU-hours."]}}